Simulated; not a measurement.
{"material": "amorphous Sc₀.₈Hf₀.₂O₁.₆ on 4H-SiC", "family": "amorphous insulators on GaN and silicon carbide", "design": {"channel": "4H-SiC", "host": "Sc", "guest": "Hf", "share": 0.2, "nitrogen": 0}, "what": "one cell of amorphous Sc₀.₈Hf₀.₂O₁.₆", "formula": "Hf8Sc32O64", "method": "Quenched from the melt with the learned potential PET-MAD, which also gave the vibrations, and relaxed with its cell in r²SCAN (our DFT code). The gap with vibrations is from one snapshot, so its difference from the gap at rest is noisy. A gap is at Γ. It passes over one filled level for every 20 anions, and up to as many empty ones that are spread over fewer than ten atoms. Our DFT code is version 0.2.0, and VASP is version 6.6.1, in our patched build r10. PET-MAD gives forces in two ways, as the gradient of its energy and by a quicker direct prediction, which needn't agree with it. This cell was quenched with the gradient, and the glasses in the method's own check against measurements with the direct forces. The optical permittivity is from r²SCAN in VASP.", "check_against_measurements": {"summary": "Barriers for holes were compared with 18 photoemission values from three groups, mostly of simple oxides on GaN. A change of insulator within one group's values was 0.63 eV off, against 1.03 eV for predicting no change, but among the metal oxides alone it was hardly better than predicting no change. Barriers for electrons failed the same check (1.6 eV off, no better than no change), and oxynitrides, the interface's own dipole and the other properties are unchecked.", "properties": {"barrier for holes": {"bar": "missed, with an error in a change of 0.63 eV, where 0.5 was allowed and predicting no change gives 1.03", "least_change_taken_as_resolved": "0.65 eV"}}, "failed": {"barrier for electrons": "an error in a change of 1.63 eV, against a bar of 0.50 and 1.60 for predicting no change"}}, "known_limit": "Against 12 measured cases on GaN and SiC, ten of this method's conduction edges were within about 0.8 eV, as often high as low. MgO's was about 3 eV too low, and that of an oxide of Al and Ti 1.5 eV too high. So a change in the barrier for electrons between insulators was no better than predicting none.", "caveats": ["By our own rule, a cell is partly crystallised if its cations' strongest Bragg peak is over half a perfect crystal's. Glassy ones have 0.15 to 0.4 of it, and some lie between.", "The hybrid's gaps of these glasses can miss those of real films by about 2 eV either way. Silica's is 9.9 eV against a measured 8.9 (Afanas'ev and Stesmans, 2000), and MgO's barriers on GaN are 2.3 eV for holes and 0.1 for electrons, against a measured 1.2 and 2.8 (Supardan and colleagues, 2019)."], "quench_ps": 13.8, "partly_crystallised": false, "density_g_cm3": 5.049, "optical_permittivity_zz": 4.305, "gap_ev": {"r2scan": 4.143, "hse06": 5.282, "dielectric_dependent_pbe0": 5.874, "dielectric_dependent_pbe0_with_vibrations": 5.739}, "cations": {"Hf": {"anions_around": 6.75, "median_bond_angstrom": 2.127}, "Sc": {"anions_around": 6.031, "median_bond_angstrom": 2.116}}, "largest_force_left_ev_angstrom": 0.057, "structure_from_learned_potential": {"lattice_angstrom": [[10.864, 0.0, 0.0], [0.0, 10.864, 0.0], [0.0, 0.0, 10.864]], "sites_fractional": [["Hf", 0.9639, 0.256, 0.4168], ["O", 0.4086, 0.6925, 0.9647], ["O", 0.2311, 0.4832, 0.6977], ["Sc", 0.3094, 0.8133, 0.0973], ["Sc", 0.2011, 0.3753, 0.381], ["O", 0.9295, 0.0054, 0.1158], ["O", 0.1912, 0.2511, 0.8226], ["Sc", 0.6077, 0.7256, 0.5936], ["O", 0.2508, 0.4059, 0.1875], ["O", 0.6302, 0.3804, 0.4699], ["O", 0.3522, 0.9577, 0.4569], ["Sc", 0.5223, 0.0121, 0.0754], ["O", 0.7865, 0.4712, 0.2743], ["O", 0.9257, 0.5536, 0.8232], ["Sc", 0.4561, 0.8322, 0.8405], ["Hf", 0.1675, 0.3675, 0.0015], ["Sc", 0.8737, 0.9822, 0.5224], ["O", 0.7111, 0.6226, 0.7103], ["Hf", 0.3702, 0.5408, 0.8438], ["Sc", 0.8128, 0.0631, 0.2495], ["O", 0.4236, 0.1685, 0.7654], ["Hf", 0.5265, 0.2967, 0.8572], ["Sc", 0.8579, 0.2454, 0.8974], ["O", 0.0219, 0.4188, 0.3372], ["O", 0.4432, 0.6646, 0.7214], ["O", 0.5361, 0.1324, 0.5131], ["O", 0.1367, 0.9857, 0.0212], ["Sc", 0.495, 0.2807, 0.4199], ["O", 0.8379, 0.0624, 0.8948], ["O", 0.209, 0.7773, 0.3168], ["O", 0.108, 0.9834, 0.2759], ["O", 0.2487, 0.1928, 0.0731], ["Sc", 0.1751, 0.03, 0.4417], ["Sc", 0.6246, 0.5247, 0.3495], ["O", 0.5723, 0.8539, 0.4326], ["Sc", 0.4171, 0.0276, 0.6277], ["O", 0.6927, 0.3058, 0.7781], ["O", 0.9255, 0.2169, 0.2327], ["Sc", 0.1584, 0.854, 0.6994], ["Hf", 0.4084, 0.2999, 0.1344], ["O", 0.5255, 0.1954, 0.0197], ["Hf", 0.9701, 0.9356, 0.9346], ["Sc", 0.7302, 0.2552, 0.5835], ["Sc", 0.0639, 0.169, 0.69], ["Sc", 0.5293, 0.5932, 0.087], ["O", 0.2215, 0.5583, 0.4116], ["Sc", 0.7378, 0.7931, 0.0248], ["O", 0.0427, 0.4951, 0.0891], ["O", 0.3595, 0.3735, 0.963], ["Sc", 0.8754, 0.707, 0.7129], ["Sc", 0.2499, 0.068, 0.896], ["Sc", 0.1846, 0.5965, 0.2226], ["Sc", 0.7109, 0.7977, 0.3338], ["O", 0.7858, 0.8447, 0.6136], ["O", 0.0619, 0.8856, 0.5402], ["O", 0.3147, 0.93, 0.7594], ["O", 0.9559, 0.2997, 0.758], ["O", 0.786, 0.0902, 0.6529], ["O", 0.8223, 0.8297, 0.854], ["O", 0.4841, 0.6294, 0.4601], ["O", 0.5463, 0.4781, 0.919], ["O", 0.1457, 0.7299, 0.0941], ["O", 0.7329, 0.6497, 0.4432], ["O", 0.443, 0.4033, 0.7233], ["O", 0.7923, 0.3817, 0.0004], ["O", 0.5156, 0.4347, 0.21], ["O", 0.9925, 0.6744, 0.3156], ["Sc", 0.0385, 0.6386, 0.96], ["O", 0.2482, 0.1254, 0.6016], ["O", 0.0129, 0.1087, 0.5217], ["Sc", 0.3923, 0.7681, 0.3545], ["Sc", 0.893, 0.5426, 0.4111], ["O", 0.372, 0.6584, 0.1969], ["O", 0.6899, 0.6352, 0.9833], ["O", 0.3763, 0.9494, 0.9802], ["O", 0.6516, 0.9871, 0.2146], ["O", 0.0807, 0.0166, 0.7926], ["O", 0.0529, 0.7775, 0.8276], ["O", 0.5535, 0.8992, 0.6948], ["O", 0.4226, 0.9078, 0.2166], ["O", 0.8734, 0.3729, 0.5344], ["O", 0.0157, 0.2563, 0.0197], ["Sc", 0.8996, 0.3933, 0.1506], ["Sc", 0.0214, 0.8311, 0.2143], ["O", 0.9813, 0.6117, 0.5746], ["O", 0.8617, 0.9089, 0.3426], ["O", 0.4541, 0.1776, 0.268], ["O", 0.6339, 0.6982, 0.2033], ["Sc", 0.5046, 0.0109, 0.3569], ["O", 0.3526, 0.3633, 0.4928], ["Sc", 0.1104, 0.715, 0.4643], ["Sc", 0.7318, 0.5078, 0.8612], ["Sc", 0.3404, 0.5729, 0.5659], ["Hf", 0.0868, 0.1218, 0.1561], ["O", 0.1954, 0.5377, 0.9199], ["O", 0.7998, 0.1497, 0.4212], ["O", 0.1153, 0.3257, 0.5629], ["O", 0.147, 0.2, 0.3351], ["Hf", 0.2948, 0.3008, 0.6684], ["O", 0.2428, 0.7266, 0.5916], ["O", 0.9218, 0.7783, 0.057], ["Sc", 0.7217, 0.9594, 0.7674], ["Sc", 0.0221, 0.4544, 0.6729], ["O", 0.6093, 0.9105, 0.9462]]}, "structure_after_r2scan": {"lattice_angstrom": [[10.986, 0.199, 0.055], [0.199, 10.793, -0.277], [0.055, -0.277, 10.802]], "sites_fractional": [["Hf", 0.9653, 0.2553, 0.4155], ["O", 0.3987, 0.7045, 0.965], ["O", 0.234, 0.483, 0.6967], ["Sc", 0.296, 0.8249, 0.0964], ["Sc", 0.2016, 0.3704, 0.3815], ["O", 0.934, 0.0038, 0.1153], ["O", 0.1957, 0.2558, 0.8215], ["Sc", 0.6114, 0.7281, 0.5903], ["O", 0.2473, 0.3999, 0.1885], ["O", 0.6283, 0.3756, 0.4828], ["O", 0.3529, 0.9446, 0.4543], ["Sc", 0.5176, 0.0164, 0.0776], ["O", 0.7895, 0.4677, 0.2798], ["O", 0.9223, 0.5606, 0.8257], ["Sc", 0.4549, 0.8343, 0.8382], ["Hf", 0.1697, 0.3665, 0.9998], ["Sc", 0.8699, 0.9874, 0.5221], ["O", 0.7097, 0.634, 0.7183], ["Hf", 0.3647, 0.5446, 0.846], ["Sc", 0.8096, 0.0602, 0.2465], ["O", 0.4315, 0.1712, 0.7573], ["Hf", 0.5279, 0.3007, 0.8573], ["Sc", 0.8584, 0.2551, 0.8926], ["O", 0.0232, 0.4145, 0.3361], ["O", 0.4366, 0.6633, 0.7264], ["O", 0.5198, 0.1257, 0.5005], ["O", 0.1407, 0.9806, 0.0151], ["Sc", 0.5038, 0.2782, 0.4054], ["O", 0.8349, 0.0728, 0.8988], ["O", 0.221, 0.7713, 0.3295], ["O", 0.1164, 0.9729, 0.2633], ["O", 0.2502, 0.1889, 0.0682], ["Sc", 0.1748, 0.0135, 0.4366], ["Sc", 0.6252, 0.5173, 0.3563], ["O", 0.5835, 0.8548, 0.4275], ["Sc", 0.4173, 0.0235, 0.6242], ["O", 0.6963, 0.3199, 0.7845], ["O", 0.9243, 0.2127, 0.2322], ["Sc", 0.1568, 0.8573, 0.7031], ["Hf", 0.4074, 0.2934, 0.1344], ["O", 0.5302, 0.1966, 0.0128], ["Hf", 0.9711, 0.9441, 0.9302], ["Sc", 0.7378, 0.272, 0.59], ["Sc", 0.0737, 0.17, 0.6849], ["Sc", 0.5208, 0.6078, 0.083], ["O", 0.224, 0.552, 0.4124], ["Sc", 0.7368, 0.8263, 0.0182], ["O", 0.0442, 0.4978, 0.0904], ["O", 0.3651, 0.3761, 0.9686], ["Sc", 0.8747, 0.7106, 0.7144], ["Sc", 0.2492, 0.0702, 0.8976], ["Sc", 0.1862, 0.5949, 0.2221], ["Sc", 0.7133, 0.7855, 0.3253], ["O", 0.7919, 0.8505, 0.6157], ["O", 0.0665, 0.8883, 0.5404], ["O", 0.3139, 0.9331, 0.7594], ["O", 0.9576, 0.3019, 0.7531], ["O", 0.7747, 0.0974, 0.6527], ["O", 0.8242, 0.8428, 0.8537], ["O", 0.4866, 0.6301, 0.469], ["O", 0.546, 0.4868, 0.926], ["O", 0.14, 0.7323, 0.1002], ["O", 0.7361, 0.6509, 0.4483], ["O", 0.4432, 0.4036, 0.7264], ["O", 0.8005, 0.3995, 0.0025], ["O", 0.5077, 0.4014, 0.2476], ["O", 0.9958, 0.6739, 0.319], ["Sc", 0.0343, 0.6416, 0.9645], ["O", 0.2471, 0.12, 0.5996], ["O", 0.011, 0.1083, 0.5183], ["Sc", 0.4083, 0.7495, 0.34], ["Sc", 0.8973, 0.5452, 0.4149], ["O", 0.3615, 0.6441, 0.1847], ["O", 0.6755, 0.6644, 0.9973], ["O", 0.3743, 0.9562, 0.9846], ["O", 0.6717, 0.9512, 0.1808], ["O", 0.0768, 0.025, 0.7939], ["O", 0.0516, 0.7811, 0.8298], ["O", 0.5518, 0.8958, 0.6883], ["O", 0.4296, 0.8912, 0.2086], ["O", 0.8776, 0.3824, 0.5357], ["O", 0.0194, 0.256, 0.0214], ["Sc", 0.9084, 0.393, 0.1524], ["Sc", 0.0098, 0.8287, 0.2151], ["O", 0.9853, 0.613, 0.5778], ["O", 0.8586, 0.9088, 0.3399], ["O", 0.4628, 0.1524, 0.2472], ["O", 0.5967, 0.6686, 0.2416], ["Sc", 0.4933, 0.0004, 0.3574], ["O", 0.3554, 0.3529, 0.4888], ["Sc", 0.1154, 0.712, 0.4669], ["Sc", 0.728, 0.5249, 0.8721], ["Sc", 0.3428, 0.5713, 0.5679], ["Hf", 0.0893, 0.1203, 0.1557], ["O", 0.1929, 0.5357, 0.9217], ["O", 0.8001, 0.1543, 0.421], ["O", 0.1184, 0.325, 0.5605], ["O", 0.1466, 0.192, 0.3323], ["Hf", 0.301, 0.2993, 0.6632], ["O", 0.2371, 0.7207, 0.6026], ["O", 0.9133, 0.7754, 0.0591], ["Sc", 0.7167, 0.9675, 0.7643], ["Sc", 0.0248, 0.4571, 0.675], ["O", 0.6035, 0.9247, 0.9297]]}, "run_times": ["r²SCAN and HSE06 on the channel's crystal in our DFT code (8 atoms): 8 s on 16 vCPUs (Intel Xeon).", "melt and quench of the insulator on the channel with PET-MAD, 10 runs (284 atoms): 806 to 1,730 s each on 16 vCPUs (AMD EPYC, Intel Xeon).", "r²SCAN relaxation of the stack in our DFT code, 10 runs (380 atoms): 198 to 506 s each on 16 vCPUs (AMD EPYC, Intel Xeon).", "melt, quench and vibrations of the glass with PET-MAD, on its energy's gradient, 6 runs (104 atoms): 3,239 to 3,490 s each on 4 vCPUs (AMD EPYC).", "r²SCAN relaxation of the glass in our DFT code, 6 runs (104 atoms): 71 to 275 s each on 16 vCPUs (AMD EPYC, Intel Xeon).", "levels of the glass in our DFT code, once with HSE06 and twice with dielectric-dependent PBE0, 6 runs (104 atoms): 280 to 722 s each on 16 vCPUs (AMD EPYC, Intel Xeon)."]}